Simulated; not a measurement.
{"step": "CHF2* → CF2* + H*", "face": "Ir(211)", "about": "Part of a network of reactions for the thermal atomic layer deposition of Ir on itself. The slab was cut from the crystal at rev-vdW-DF2's lattice (a = 3.859 Å), and is 8.5 Å thick, with its lowest 50% of atoms held. It has (111) terraces three atoms wide, between (100) steps. In rev-vdW-DF2's tests of this slab with Cl, CO and an adatom, a finer k-mesh than the energies' moved an energy of adsorption by up to 0.008 eV (0.4%), a wider cell (where the site was the same) by 0.009 eV (0.5%), and more held layers by 0.02 eV (1.2%), where the percentages are of those energies' mean size.", "method": "Plane-wave PAW DFT in our DFT code. rev-vdW-DF2 made the structures and vibrations, from starts that learned potentials proposed, and r²SCAN+rVV10, optB88-vdW and RPBE are single points on those structures. optB88-vdW is close kin to rev-vdW-DF2, so their agreement shows little, and RPBE has no dispersion, so it binds large fragments too weakly. A star marks what is adsorbed. Each fragment is alone in its cell on a clean face, where a film that grows is crowded and rough. Energies are electronic, with no zero-point energy unless they say so. The slab is Ir72, with its lowest 36 atoms held, in a cell of 1.09 nm² by 25 Å, with a dipole correction. Its k-mesh is 2×2 shifted for structures and 3×3 shifted for energies, which are extrapolated from a Gaussian smearing of 0.2 eV. Each energy had a search for lower electronic states. rev-vdW-DF2's also tested for a magnet, and the other methods have spin only where it found one. Wavenumbers are with the slab held still, so by the reduced mass the stretch of a bond to one of its atoms is too low, by up to about half where that atom is much the lighter. Reactants and products are each at their lowest found, and apart, from runs that aren't among those timed here. Atoms count as bonded within 1.22 times the sum of their covalent radii plus 0.1 Å, and hollows of different stacking aren't told apart.", "search": "The learned potential PET-MAD began 18 scans and 40 guesses with the bonds half made, and refined the lowest, which it also tried at 24 other places. Another learned potential climbed from 32 copies of the lowest tops. DFT tried 2 of the lowest paths, and a lower one may exist. Moves between sites and conformers are taken to be faster than the step. One calculator jumped between all these structures, which is the likely cause of any warning on its trajectory's energy.", "known_errors": ["Against 15 barriers of small molecules on Ru, Rh, Ir and NiAl, derived from measurements (three are those of functionals that match molecular beams, one of them RPBE), the mean absolute error was 0.41 eV (46% of the mean size) in rev-vdW-DF2, 0.50 (55%) in r²SCAN+rVV10, 0.35 (39%) in optB88-vdW and 0.16 (18%) in RPBE. On average rev-vdW-DF2 put the 7 from the gas 0.56 eV (77%) too low, the 5 splittings on the surface 0.29 eV (31%) too low and the 3 recombinations 0.28 eV (22%) too high. In rev-vdW-DF2, 29 differences between them of over 0.2 eV (0.87 on average) were 58% off, and 86% had the right sign. So rev-vdW-DF2 missed our pass mark (0.2 eV and 25%, with differences under 50% off and 85% right in sign). RPBE met it. Trends between faces are barely tested. No measured case had a halogen, a precursor or a large ligand, or was on Mo or a silicide.", "A random 162 steps were searched again on PET-MAD alone, about three times as hard and from another seed. In rev-vdW-DF2 its top was over 0.1 eV lower (about 14% of a typical barrier) in 24, and that much higher in 11. Only 10 of the lower ones were converged saddles that lead to the products, and those were at most 0.5 eV lower.", "As a test of the program alone, VASP made r²SCAN+rVV10 single points on the same structures for 1099 steps of smaller fragments without spin. Its barriers differed from our DFT code's by a mean 0.004 eV (0.6% of their mean size), and by at most 0.03."], "outcome": "The top is a saddle that was converged on DFT's forces, with a negative curvature along its mode. DFT relaxations from its two sides gave the structures before and after it. Those could stop at 0.05 eV/Å, so either may be a shelf and no true minimum. The saddle's mode hardly changes the reacting C–H distance, so it's mainly another motion, such as a turn, a slide or an approach to the slab.", "top_above_the_reactants_eV": {"rev-vdW-DF2": 0.21, "r²SCAN+rVV10": 0.25, "optB88-vdW": 0.24, "RPBE": 0.19, "range": "0.06 eV, 27% of their mean size (0.04 eV without RPBE)"}, "reaction_energy_eV": {"rev-vdW-DF2": -0.78, "r²SCAN+rVV10": -0.86, "optB88-vdW": -0.69, "RPBE": -0.71, "range": "0.17 eV, 22% of their mean size (0.17 eV without RPBE)", "signs": "agree"}, "rates": {"about": "By transition-state theory, at kT/h over the highest in free energy of the top and the two sides, with no tunnelling, diffusion or count of equivalent paths. Where two fragments meet, a constant is per site, and is to be multiplied by both coverages. The adsorbate's atoms vibrate harmonically on a rigid slab, with imaginary modes and those under 50 cm⁻¹ raised to that, which understates the entropy of what is loosely bound.", "°C": [200, 300, 400], "forward": {"rev-vdW-DF2_zero_point_change_to_the_top_eV": -0.04, "rev-vdW-DF2_prefactor_over_the_top_at_300_°C_per_s": "1.8e+12", "log10_rate_constant_per_s": {"rev-vdW-DF2": [10.4, 10.7, 11.0], "r²SCAN+rVV10": [10.0, 10.4, 10.7], "optB88-vdW": [10.1, 10.5, 10.8], "RPBE": [10.7, 10.9, 11.1], "range": [0.7, 0.5, 0.4], "range_without_RPBE": [0.4, 0.3, 0.3]}}, "backward": {"rev-vdW-DF2_zero_point_change_to_the_top_eV": 0.09, "rev-vdW-DF2_prefactor_over_the_top_at_300_°C_per_s": "6.9e+12", "log10_rate_constant_per_s": {"rev-vdW-DF2": [1.3, 3.3, 4.7], "r²SCAN+rVV10": [0.0, 2.2, 3.8], "optB88-vdW": [2.0, 3.9, 5.2], "RPBE": [2.3, 4.1, 5.4], "range": [2.3, 1.9, 1.6], "range_without_RPBE": [2.0, 1.7, 1.4]}}}, "in_rev-vdW-DF2": {"apart": {"CHF2*": "C to 1 Ir", "CF2*": "C to 2 Ir", "H*": "H to 2 Ir"}, "along_the_path": {"before": {"eV_against_the_top_on_the_structures_mesh": -0.19, "parting_C2–H3_Å": 1.1, "bonded": "C to 1 Ir"}, "top": {"eV_against_the_top_on_the_structures_mesh": 0.0, "parting_C2–H3_Å": 1.16, "bonded": "C to 1 Ir"}, "after": {"eV_against_the_top_on_the_structures_mesh": -1.01, "parting_C2–H3_Å": 2.79, "bonded": "C to 2 Ir; H to 2 Ir"}}, "at_the_top": {"bonds_to_the_slab_Å": {"C2–Ir(s)": [2.06]}, "own_bonds_Å": {"F1–C2": 1.37, "C2–H3": 1.16, "C2–F4": 1.37}, "bader_charge_e": -0.22, "bader_charges_e": {"F1": -0.62, "C2": 1.0, "H3": 0.01, "F4": -0.61}, "work_function_eV": {"clean": 5.53, "with_it": 5.77}, "d_band_centre_of_the_bonded_atoms_when_clean_eV": -1.9, "largest_move_of_a_slab_atom_Å": 0.06, "wavenumbers_cm-1": "60i 33 68 206 217 461 528 976 993 1160 1229 2271", "structure_Å": "F1 0.00 0.00 2.36; C2 -1.09 -0.70 1.91; H3 -1.96 0.05 1.92; F4 -1.39 -1.63 2.86; Ir(s) -0.82 -1.55 0.05"}}, "run_times": ["a search for a fragment's poses with the learned potential PET-MAD (76 atoms): 502 s on 16 vCPUs (AMD EPYC).", "a search for a step's saddles with the learned potential PET-MAD (76 atoms): 582 s on 16 vCPUs (Intel Xeon).", "rev-vdW-DF2 search for a saddle and its ends in our DFT code, with the learned potential PET-MAD choosing the steps, 2 runs (76 atoms): 1,431 to 2,251 s each on 16 vCPUs (Intel Xeon).", "rev-vdW-DF2 relaxation of a slab in our DFT code (72 atoms): 37 s on 16 vCPUs (AMD EPYC).", "rev-vdW-DF2 single point on a slab in our DFT code, with a search for lower electronic states, 3 runs (72 to 76 atoms): 23 to 1,100 s each on 16 vCPUs (AMD EPYC, Intel Xeon).", "r²SCAN+rVV10 single point on a slab in our DFT code, with a search for lower electronic states, 2 runs (72 to 76 atoms): 120 to 209 s each on 16 vCPUs (AMD EPYC).", "optB88-vdW single point on a slab in our DFT code, with a search for lower electronic states, 2 runs (72 to 76 atoms): 48 to 61 s each on 16 vCPUs (AMD EPYC).", "RPBE single point on a slab in our DFT code, with a search for lower electronic states, 2 runs (72 to 76 atoms): 37 to 54 s each on 16 vCPUs (AMD EPYC).", "searches for saddles and their ends with a learned potential, and not DFT (76 atoms): 15 s on one shared H100.", "rev-vdW-DF2 force constants of an adsorbate by finite differences in our DFT code (76 atoms): 592 s on 16 vCPUs (AMD EPYC)."]}